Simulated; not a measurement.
{"material": "Al₀.₀₆₂₅Ga₀.₉₃₇₅N/AlN on GaN(0001)", "family": "junctions of wurtzite nitrides and oxides", "design": {"substrate": "GaN", "face": "0001", "first": "Al0.0625Ga0.9375N", "second": "AlN"}, "junction": "Al₀.₀₆₂₅Ga₀.₉₃₇₅N/AlN on GaN(0001)", "substrate": "GaN", "face": "0001", "method": "VASP. Each layer is strained to the substrate's lattice and relaxed in r²SCAN+rVV10. Its band edges are HSE06's, plus the shift that spin–orbit coupling gives the valence edge in r²SCAN. A superlattice of the two, relaxed in r²SCAN, lines them up. An alloy's conduction edge is the centre of its lowest unfolded valley.", "check_against_measurements": {"summary": "Against ten measured wurtzite junctions, all with GaN or ZnO as one side, changes in the barrier for holes were worse than predicting none. That comes from ScAlN on GaN, which missed a second-hand value (Jin et al., 2020, as quoted by Lonergan et al., 2026) by 0.79 eV. Our DFT code gives the same barrier within 0.01, and the cause is unchecked. Scandium was left out of these rules after that was seen. The other nine missed by 0.07 on average, where their measured barriers average only 0.11 and none is over 0.25, so they miss the bar too. Of four barriers for electrons, two came out at about half the measured value, and one at over twice it. Larger barriers are unchecked, and the gaps weren't scored.", "properties": {"barrier for electrons": {"bar": "missed, with only four measured junctions against the six needed, which were 0.18 eV off on barriers that average 0.33", "least_change_taken_as_resolved": "0.35 eV"}, "barrier for holes": {"bar": "missed, with an error in a change of 0.25 eV, or 0.09 without one junction with scandium, where predicting no change has 0.17 and the bar is half of that", "least_change_taken_as_resolved": "0.35 eV"}}, "failed": {"barrier for holes, counting one junction with scandium, which was then left out of the family": "an error in a change of 0.25 eV, against a bar of 0.09 and 0.17 for predicting no change"}}, "limits": "The atoms are at rest and the interfaces abrupt. Each layer is taken as coherent and uniform, whether or not it could be grown so. This method's gaps are mostly too small, by up to about 0.3 eV in cubic III–V compounds, 0.5 in cubic II–VI ones and 0.9 in ZnO, so it can close a narrow gap that is really open. On this polar face the layers' polarisation gives them fields. The barriers are the steps at the interfaces, without those. An alloy's small cell can split its top valence bands without any strain, which lifts its valence edge. The small cell also mixes the valleys, so the conduction edge can lie 0.3 eV above the cell's lowest level, and is then uncertain by about 0.1. The line-up is the mean over two cuts of the alloy's cell, of which the first is shown.", "definition": "A barrier is the step in energy that a carrier meets in passing from the first layer into the second, as the mean of the superlattice's two interfaces. For electrons it is the second layer's conduction edge less the first's, and for holes the first layer's valence edge less the second's.", "barriers_eV": {"HSE06": {"electrons": 1.281, "holes": 0.451}, "HSE06 with spin–orbit coupling": {"electrons": 1.281, "holes": 0.453}}, "alignment_as_calculated": "of type I, with both carriers in the first layer", "fields_along_0001_in_the_superlattices_layers_MV_per_cm": [-5.4, 6.1], "first_layer": {"material": "Al0.0625Ga0.9375N", "cell": "one special quasirandom structure of 32 atoms", "unstrained_a_by_Vegards_law_A": 3.177, "mean_strain_in_plane_percent": 0.16, "strain_along_growth_axis_percent": -0.05, "mean_tensile_stress_in_plane_GPa": 0.8, "mean_bond_lengths_A": {"Al–N": 1.897, "Ga–N": 1.948}, "band_gap_eV": {"HSE06": 3.349, "HSE06 with spin–orbit coupling": 3.346}, "HSE06_valleys_above_conduction_edge_eV": {"Γ": [0.0], "U": [2.1, 2.1, 2.1], "K": [2.98], "M": [3.01, 3.01, 3.01]}, "r2SCAN_splitting_of_top_two_valence_bands_by_strain_and_the_cells_low_symmetry_eV": 0.004, "structure_before_relaxing": {"cell_A": [[6.364, 0.0, 0.0], [-3.182, 5.511, 0.0], [0.0, 0.0, 10.326]], "symbols": ["Al", "N", "Ga", "N", "Ga", "N", "Ga", "N", "Ga", "N", "Ga", "N", "Ga", "N", "Ga", "N", "Ga", "N", "Ga", "N", "Ga", "N", "Ga", "N", "Ga", "N", "Ga", "N", "Ga", "N", "Ga", "N"], "positions_A": [[0.0, 1.837, 1.291], [0.0, 1.837, 3.227], [1.591, 0.919, 3.872], [1.591, 0.919, 0.645], [0.0, 1.837, 6.454], [0.0, 1.837, 8.39], [1.591, 0.919, 9.035], [1.591, 0.919, 5.809], [-1.591, 4.593, 1.291], [-1.591, 4.593, 3.227], [0.0, 3.674, 3.872], [0.0, 3.674, 0.645], [-1.591, 4.593, 6.454], [-1.591, 4.593, 8.39], [0.0, 3.674, 9.035], [0.0, 3.674, 5.809], [3.182, 1.837, 1.291], [3.182, 1.837, 3.227], [4.773, 0.919, 3.872], [4.773, 0.919, 0.645], [3.182, 1.837, 6.454], [3.182, 1.837, 8.39], [4.773, 0.919, 9.035], [4.773, 0.919, 5.809], [1.591, 4.593, 1.291], [1.591, 4.593, 3.227], [3.182, 3.674, 3.872], [3.182, 3.674, 0.645], [1.591, 4.593, 6.454], [1.591, 4.593, 8.39], [3.182, 3.674, 9.035], [3.182, 3.674, 5.809]]}, "structure_after_relaxing": {"cell_A": [[6.364, 0.0, 0.0], [-3.182, 5.511, 0.0], [0.0, 0.0, 10.33]], "symbols": ["Al", "N", "Ga", "N", "Ga", "N", "Ga", "N", "Ga", "N", "Ga", "N", "Ga", "N", "Ga", "N", "Ga", "N", "Ga", "N", "Ga", "N", "Ga", "N", "Ga", "N", "Ga", "N", "Ga", "N", "Ga", "N"], "positions_A": [[-0.0, 1.837, 1.282], [-0.0, 1.837, 3.179], [1.585, 0.922, 3.859], [1.556, 0.939, 0.671], [0.0, 1.837, 6.452], [-0.0, 1.837, 8.399], [1.588, 0.92, 9.043], [1.589, 0.92, 5.811], [-1.59, 4.594, 1.284], [-1.591, 4.593, 3.234], [-0.0, 3.667, 3.859], [0.0, 3.634, 0.671], [-1.589, 4.594, 6.45], [-1.588, 4.594, 8.404], [-0.0, 3.671, 9.043], [-0.0, 3.672, 5.811], [3.182, 1.836, 1.284], [3.182, 1.837, 3.234], [4.779, 0.922, 3.859], [4.808, 0.939, 0.671], [3.182, 1.835, 6.45], [3.182, 1.834, 8.404], [4.776, 0.92, 9.043], [4.775, 0.92, 5.811], [1.59, 4.594, 1.284], [1.591, 4.593, 3.234], [3.182, 3.674, 3.868], [3.182, 3.674, 0.65], [1.589, 4.594, 6.45], [1.588, 4.594, 8.404], [3.182, 3.674, 9.033], [3.182, 3.674, 5.82]]}}, "second_layer": {"material": "AlN", "cell": "four atoms", "unstrained_a_by_Vegards_law_A": 3.102, "mean_strain_in_plane_percent": 2.58, "strain_along_growth_axis_percent": -1.56, "mean_tensile_stress_in_plane_GPa": 11.5, "mean_bond_lengths_A": {"Al–N": 1.913}, "band_gap_eV": {"HSE06": 5.08, "HSE06 with spin–orbit coupling": 5.08}, "HSE06_valleys_above_conduction_edge_eV": {"Γ": [0.0], "U": [1.04, 1.04, 1.04], "K": [1.26], "M": [1.55, 1.55, 1.55]}, "r2SCAN_splitting_of_top_two_valence_bands_eV": 0.531, "structure_before_relaxing": {"cell_A": [[3.182, 0.0, 0.0], [-1.591, 2.756, 0.0], [0.0, 0.0, 4.895]], "symbols": ["Al", "N", "Al", "N"], "positions_A": [[0.0, 1.837, 1.224], [0.0, 1.837, 3.059], [1.591, 0.919, 3.671], [1.591, 0.919, 0.612]]}, "structure_after_relaxing": {"cell_A": [[3.182, 0.0, 0.0], [-1.591, 2.756, 0.0], [0.0, 0.0, 4.892]], "symbols": ["Al", "N", "Al", "N"], "positions_A": [[0.0, 1.837, 1.189], [-0.0, 1.837, 3.092], [1.591, 0.919, 3.635], [1.591, 0.919, 0.646]]}}, "superlattice_before_relaxing": {"cell_A": [[6.364, 0.0, 0.0], [-3.182, 5.511, 0.0], [0.0, 0.0, 30.173]], "symbols": ["Al", "N", "Ga", "N", "Ga", "N", "Ga", "N", "Ga", "N", "Ga", "N", "Ga", "N", "Ga", "N", "Ga", "N", "Ga", "N", "Ga", "N", "Ga", "N", "Ga", "N", "Ga", "N", "Ga", "N", "Ga", "N", "Al", "N", "Ga", "N", "Ga", "N", "Ga", "N", "Ga", "N", "Ga", "N", "Ga", "N", "Ga", "N", "Al", "N", "Al", "N", "Al", "N", "Al", "N", "Al", "N", "Al", "N", "Al", "N", "Al", "N", "Al", "N", "Al", "N", "Al", "N", "Al", "N", "Al", "N", "Al", "N", "Al", "N", "Al", "N", "Al", "N", "Al", "N", "Al", "N", "Al", "N", "Al", "N", "Al", "N", "Al", "N", "Al", "N"], "positions_A": [[-0.0, 1.837, 1.282], [-0.0, 1.837, 3.179], [1.585, 0.922, 3.859], [1.556, 0.939, 0.671], [0.0, 1.837, 6.452], [-0.0, 1.837, 8.399], [1.588, 0.92, 9.043], [1.589, 0.92, 5.811], [-1.59, 4.594, 1.284], [-1.591, 4.593, 3.234], [-0.0, 3.667, 3.859], [-0.0, 3.634, 0.671], [-1.589, 4.594, 6.45], [-1.588, 4.594, 8.404], [-0.0, 3.671, 9.043], [-0.0, 3.672, 5.811], [3.182, 1.836, 1.284], [3.182, 1.837, 3.234], [4.779, 0.922, 3.859], [4.808, 0.939, 0.671], [3.182, 1.835, 6.45], [3.182, 1.834, 8.404], [4.776, 0.92, 9.043], [4.775, 0.92, 5.811], [1.59, 4.594, 1.284], [1.591, 4.593, 3.234], [3.182, 3.674, 3.868], [3.182, 3.674, 0.65], [1.589, 4.594, 6.45], [1.588, 4.594, 8.404], [3.182, 3.674, 9.033], [3.182, 3.674, 5.82], [-0.0, 1.837, 11.612], [-0.0, 1.837, 13.509], [1.585, 0.922, 14.189], [1.556, 0.939, 11.001], [-1.59, 4.594, 11.615], [-1.591, 4.593, 13.565], [-0.0, 3.667, 14.189], [-0.0, 3.634, 11.001], [3.182, 1.836, 11.615], [3.182, 1.837, 13.565], [4.779, 0.922, 14.189], [4.808, 0.939, 11.001], [1.59, 4.594, 11.615], [1.591, 4.593, 13.565], [3.182, 3.674, 14.199], [3.182, 3.674, 10.98], [0.0, 1.837, 16.684], [0.0, 1.837, 18.587], [1.591, 0.919, 19.131], [1.591, 0.919, 16.141], [0.0, 1.837, 21.577], [0.0, 1.837, 23.48], [1.591, 0.919, 24.023], [1.591, 0.919, 21.034], [0.0, 1.837, 26.469], [0.0, 1.837, 28.372], [1.591, 0.919, 28.916], [1.591, 0.919, 25.926], [-1.591, 4.593, 16.684], [-1.591, 4.593, 18.587], [0.0, 3.674, 19.131], [0.0, 3.674, 16.141], [-1.591, 4.593, 21.577], [-1.591, 4.593, 23.48], [0.0, 3.674, 24.023], [0.0, 3.674, 21.034], [-1.591, 4.593, 26.469], [-1.591, 4.593, 28.372], [0.0, 3.674, 28.916], [0.0, 3.674, 25.926], [3.182, 1.837, 16.684], [3.182, 1.837, 18.587], [4.773, 0.919, 19.131], [4.773, 0.919, 16.141], [3.182, 1.837, 21.577], [3.182, 1.837, 23.48], [4.773, 0.919, 24.023], [4.773, 0.919, 21.034], [3.182, 1.837, 26.469], [3.182, 1.837, 28.372], [4.773, 0.919, 28.916], [4.773, 0.919, 25.926], [1.591, 4.593, 16.684], [1.591, 4.593, 18.587], [3.182, 3.674, 19.131], [3.182, 3.674, 16.141], [1.591, 4.593, 21.577], [1.591, 4.593, 23.48], [3.182, 3.674, 24.023], [3.182, 3.674, 21.034], [1.591, 4.593, 26.469], [1.591, 4.593, 28.372], [3.182, 3.674, 28.916], [3.182, 3.674, 25.926]]}, "superlattice_after_relaxing": {"cell_A": [[6.364, 0.0, 0.0], [-3.182, 5.511, 0.0], [0.0, 0.0, 30.173]], "symbols": ["Al", "N", "Ga", "N", "Ga", "N", "Ga", "N", "Ga", "N", "Ga", "N", "Ga", "N", "Ga", "N", "Ga", "N", "Ga", "N", "Ga", "N", "Ga", "N", "Ga", "N", "Ga", "N", "Ga", "N", "Ga", "N", "Al", "N", "Ga", "N", "Ga", "N", "Ga", "N", "Ga", "N", "Ga", "N", "Ga", "N", "Ga", "N", "Al", "N", "Al", "N", "Al", "N", "Al", "N", "Al", "N", "Al", "N", "Al", "N", "Al", "N", "Al", "N", "Al", "N", "Al", "N", "Al", "N", "Al", "N", "Al", "N", "Al", "N", "Al", "N", "Al", "N", "Al", "N", "Al", "N", "Al", "N", "Al", "N", "Al", "N", "Al", "N", "Al", "N"], "positions_A": [[0.0, 1.837, 1.276], [0.0, 1.837, 3.182], [1.585, 0.922, 3.846], [1.555, 0.939, 0.669], [0.0, 1.837, 6.437], [0.0, 1.837, 8.396], [1.588, 0.92, 9.028], [1.589, 0.92, 5.81], [-1.59, 4.594, 1.277], [-1.591, 4.593, 3.237], [0.0, 3.667, 3.846], [-0.0, 3.633, 0.669], [-1.589, 4.594, 6.434], [-1.588, 4.595, 8.401], [0.0, 3.671, 9.028], [0.0, 3.672, 5.81], [3.182, 1.836, 1.277], [3.182, 1.837, 3.237], [4.779, 0.922, 3.846], [4.809, 0.939, 0.669], [3.182, 1.835, 6.434], [3.182, 1.833, 8.401], [4.776, 0.92, 9.028], [4.775, 0.92, 5.81], [1.59, 4.594, 1.277], [1.591, 4.593, 3.237], [3.182, 3.674, 3.856], [3.182, 3.674, 0.649], [1.589, 4.594, 6.434], [1.588, 4.595, 8.401], [3.182, 3.674, 9.014], [3.182, 3.674, 5.819], [0.0, 1.837, 11.593], [0.0, 1.837, 13.498], [1.584, 0.923, 14.167], [1.556, 0.939, 10.997], [-1.59, 4.594, 11.594], [-1.591, 4.593, 13.555], [0.0, 3.667, 14.167], [0.0, 3.633, 10.997], [3.182, 1.836, 11.594], [3.182, 1.837, 13.555], [4.78, 0.923, 14.167], [4.808, 0.939, 10.997], [1.59, 4.594, 11.594], [1.591, 4.593, 13.555], [3.182, 3.674, 14.179], [3.182, 3.674, 10.973], [-0.0, 1.837, 16.691], [-0.0, 1.837, 18.582], [1.591, 0.918, 19.14], [1.588, 0.92, 16.137], [-0.0, 1.837, 21.591], [-0.0, 1.837, 23.483], [1.591, 0.918, 24.042], [1.591, 0.918, 21.032], [-0.0, 1.837, 26.493], [-0.0, 1.837, 28.382], [1.588, 0.92, 28.946], [1.591, 0.919, 25.934], [-1.59, 4.593, 16.687], [-1.59, 4.593, 18.58], [-0.0, 3.674, 19.14], [-0.0, 3.671, 16.137], [-1.591, 4.593, 21.591], [-1.591, 4.593, 23.483], [-0.0, 3.674, 24.042], [-0.0, 3.674, 21.032], [-1.59, 4.594, 26.495], [-1.589, 4.594, 28.387], [-0.0, 3.671, 28.946], [-0.0, 3.674, 25.934], [3.182, 1.836, 16.687], [3.182, 1.836, 18.58], [4.773, 0.918, 19.14], [4.776, 0.92, 16.137], [3.182, 1.837, 21.591], [3.182, 1.838, 23.483], [4.773, 0.918, 24.042], [4.773, 0.918, 21.032], [3.182, 1.835, 26.495], [3.182, 1.834, 28.387], [4.776, 0.92, 28.946], [4.773, 0.919, 25.934], [1.59, 4.593, 16.687], [1.59, 4.593, 18.58], [3.182, 3.674, 19.137], [3.182, 3.674, 16.144], [1.591, 4.593, 21.591], [1.591, 4.592, 23.483], [3.182, 3.674, 24.044], [3.182, 3.674, 21.03], [1.59, 4.594, 26.495], [1.589, 4.594, 28.387], [3.182, 3.674, 28.937], [3.182, 3.674, 25.937]]}, "run_times": ["r²SCAN+rVV10 relaxation of a strained layer in VASP, 2 runs (4 to 32 atoms): 103 to 1,335 s each on 16 vCPUs (AMD EPYC, Intel Xeon).", "r²SCAN and HSE06 levels of a strained layer in VASP, 2 runs (4 to 32 atoms): 64 to 3,605 s each on 16 vCPUs (AMD EPYC, Intel Xeon).", "r²SCAN levels of a strained layer, without and with spin–orbit coupling, in VASP, 2 runs (4 to 32 atoms): 24 to 864 s each on 16 vCPUs (Intel Xeon).", "r²SCAN relaxation of the superlattice in VASP, 2 runs (96 atoms): 747 to 1,113 s each on 60 vCPUs (AMD EPYC, Intel Xeon)."]}